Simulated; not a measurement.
{"formula": "Mg3Rh2Pt", "space_group": "Cmmm", "property": "optical response and colour of a metal", "method": {"name": "r²SCAN", "program": "dft", "known_error": "In our tests on 21 metals, its reflectance near 633 nm missed the measured one by 4 percentage points in the median, but by 19 to 28 in copper, TiN and AuAl₂, and in an earlier test by 38 in VN."}, "notes": ["The spectrum is that of independent particles, without local fields or spin–orbit coupling. The free electrons' damping isn't calculated, but taken as 0.1 eV. The transitions between bands are smeared by 0.1 eV, and their lifetimes, which would smooth peaks and dips, are left out.", "A reflectance is a flat surface's at normal incidence, and the colour is that of its mirror reflection in daylight. They and ε are means over polarisations. The film is free-standing and has that mean ε, and the sunlight is AM1.5G. The sphere is far smaller than the wavelength, and a value for a range is a mean over photon energy.", "The lowest plasmon is taken as the first energy at which ε₁ rises through zero with an ε₂ under 2, or under 5 if that zero is sharp. The strongest peak of energy loss can lie far higher. Over 8 eV ε₁ often grazes zero, so the plasmon can be many eV wide, and another zero could have counted. Its energy hasn't been tested against measurement."], "values": {"unscreened_plasma_energy_of_free_electrons_eV": 6.17, "least_unscreened_plasma_energy_over_polarisations_eV": 6.05, "polarisation_of_plasmon_and_onset": "none, as they are those of the mean ε", "lowest_plasmon_eV": 15.29, "interband_onset_eV": null, "reflectance_percent": {"450 nm": 56, "550 nm": 61, "633 nm": 63, "650 nm": 63}, "permittivity_at_633_nm": {"ε1": -8.6, "ε2": 17}, "interband_ε2": {"0.5 eV": 62, "0.75 eV": 30, "1 eV": 21, "1.25 eV": 16, "1.5 eV": 16, "2 eV": 16, "3 eV": 7.9, "5 eV": 5.4}, "plasmonic_quality_−ε1/ε2_at_633_nm": 0.52, "colour_CIELAB": {"L*": 83, "a*": -1, "b*": 5, "C*": 5}, "sunlight_absorbed_by_an_opaque_piece_percent": 32, "daylight_through_a_10_nm_film_percent": 29, "width_of_hyperbolic_range_eV": 0.0, "absorption_of_a_small_sphere_in_water_um2_per_um3": {"400 to 700 nm": 23, "700 to 1350 nm": 5.6}, "mean_interband_ε2_from_800_to_2500_nm": 25}, "structure": {"cell": {"a": 4.367, "b": 13.097, "c": 3.13}, "sites": [["Mg", "2a", 0, 0, 0], ["Mg", "4i", 0, 0.331, 0], ["Rh", "4j", 0, 0.1658, 0.5], ["Pt", "2c", 0.5, 0, 0.5]], "relaxed_in": "r²SCAN", "starting_structure": "a calculated one from the Alexandria database"}, "ground_state": {"method": "r²SCAN", "program": "dft", "energy_above_hull_meV_per_atom": 11, "magnetic_order": "none"}, "notes_on_the_results": {"notes": ["The free electrons' plasma energy is 6.17 eV (6.3 along a, 6.1 along b and 6.1 along c). The mean ε₁ first rises through zero at 7.04 eV, but with an ε₂ of 2.4 that is too damped to count as a plasmon. With such a loss a zero counts only if its width is under a fifth of its energy, and this one's width is 4.60 eV. The lowest zero that is sharp, or has little loss, is the plasmon at 15.29 eV.", "The mean ε₂ of the transitions between bands is already over 1 at 0.3 eV, the lowest energy that is looked at, so no onset is given. A clear window, in which it stays under 1 just above the plasmon, is looked for only where the plasmon lies under 5 eV.", "The absorption of a small sphere of it in water has no strong, clear peak between 0.5 and 5 eV, but rises to 85 μm² per μm³ by 5 eV. The sphere's plasmon needs ε₁ near −3.5 and a small ε₂.", "From 6.98 eV to 7.11 eV, ε₁ is negative for one polarisation and positive for another. But to count as hyperbolic it has to be larger in size than ε₂ in both, and no such range is 0.05 eV wide. Within that stretch it comes nearest at 7.03 eV, where ε is −0.03 + 2.6i along a, −0.08 + 2.3i along b and 0.09 + 2.2i along c.", "The remaining notes are on the crystal's structure and ground state.", "The crystal lies 11 meV per atom above another structure of this formula, one built by analogy with a form of Rh₂PtZn₃, in space group P-3m1."]}, "run_times": {"this_property": ["r²SCAN single point with independent-particle optics (6 atoms, 640 k-points, 160-point k-mesh for the optics, 85 bands, k·p interpolation between the k-points): 58 s on 4 vCPUs (AMD EPYC)."]}}